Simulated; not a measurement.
{"formula": "PuGa3", "space_group": "R-3m", "property": "relaxed structure and formation energy", "method": {"name": "r²SCAN", "program": "dft", "known_error": "On compounds of Pa to Cm in our tests, with or without rVV10, it missed over 50 measured formation enthalpies by 0.07 to 0.08 eV per atom and 147 volumes by 2.2% on average."}, "notes": ["A learned potential took the relaxation's first steps, and DFT finished it. No distortion of lower symmetry was looked for, except any that an order of spins or orbitals brings, so the crystal may be unstable against one.", "The values with spin–orbit coupling rest on a further run, with no atom moved and the spins started along c. All the others leave it out. With Pa to Cm we haven't tested the coupling's effect on the formation energy against measurement, and it can differ much between functionals and between programs.", "The hull is built from a list of measured and predicted phases of these elements, in the same method. Most of those were relaxed by a learned potential and then loosely by DFT, which in a few left the potential's cell as it was.", "In our tests the cohesive energies of Th to Cm missed by up to 1 eV per atom.", "The density takes Pu's mass number as 244.", "The states at the Fermi level are averaged over about 0.1 eV.", "A label such as Pu1 counts that element's sites, in the structure's order.", "The relaxed crystal is itself among the listed phases, one from the Materials Project.", "A partly filled 5f shell has several states in r²SCAN, and a calculation can end in one that is up to 0.1 eV per atom above the lowest, with another gap and another ranking of the magnetic orders. In our tests, r²SCAN's volumes for metals with moments on plutonium ran from 6% too small to 10% too large.", "The moments on plutonium are the spins alone, without the orbital moment, which opposes the spin and is usually as large or larger. The real moments on plutonium, and their order, may be quite different, and in many such metals they vanish. With five 5f electrons plutonium's real moment is about 1 μB at most, and with six it is zero, so a larger spin here doesn't mean a larger real moment.", "Plutonium has no stable isotope, so this crystal is radioactive.", "DFT can miss strong correlation in the 5f bands of plutonium, so the real states at the Fermi level may be quite different.", "r²SCAN can give a metal moments that are too large, or that the real one lacks, and can choose the wrong order."], "caution": "Some of these results are doubtful; see the notes after them.", "values": {"formation_energy_eV_per_atom": -0.466, "energy_above_hull_meV_per_atom": 8, "cohesive_energy_eV_per_atom": 3.41, "band_gap_eV": 0.0, "states_at_fermi_level_per_eV_per_atom": 0.58, "unenhanced_sommerfeld_coefficient_mJ_per_K2_per_mol_of_atoms": 1.36, "density_g_per_cm3": 9.69, "volume_Å3_per_atom": 19.41, "magnetic_order": "antiferromagnetic", "kind_of_order_is_decided_in_this_method": true, "net_moment_μB_per_formula_unit": 0.0, "formation_energy_with_spin_orbit_eV_per_atom": -0.468, "band_gap_with_spin_orbit_eV": 0.0, "states_at_fermi_level_with_spin_orbit_per_eV_per_atom": 0.63, "dimensions_of_bonding": 3, "is_polar": false, "nearest_neighbours_Å": {"Ga–Ga": 2.68, "Pu–Ga": 2.99}, "neighbours": {"Pu1": "12 Ga (3 at 3.00, 3 at 3.04 and 6 at 3.11 Å) [anticuboctahedron]", "Pu2": "12 Ga (3 at 2.99, 3 at 3.06 and 6 at 3.10 Å) [cuboctahedron]", "Ga1": "6 Ga (2 at 2.68, 2 at 2.85 and 2 at 2.86 Å) and 4 Pu (1 at 2.99, 1 at 3.00 and 2 at 3.11 Å)", "Ga2": "8 Ga at 2.86 to 3.16 Å and 4 Pu (1 at 3.04, 1 at 3.06 and 2 at 3.10 Å) [cuboctahedron]"}, "lowest_mixture_of_other_formulas": [{"formula": "Pu3Ga11", "space_group": "Immm", "share_of_atoms": 0.7, "formation_energy_eV_per_atom": -0.43, "structure_is_from": "Alexandria"}, {"formula": "PuGa2", "space_group": "P6/mmm", "share_of_atoms": 0.3, "formation_energy_eV_per_atom": -0.542, "structure_is_from": "the Materials Project"}], "energy_above_that_mixture_meV_per_atom": -3}, "measured": ["Measured: Sommerfeld coefficient 25 mJ/(K²·mol of atoms) (rhombohedral, in ferromagnetic state).", "Measured: Sommerfeld coefficient 25 mJ/(K²·mol of atoms) (trigonal (R-3m), approximate value).", "Measured: band gap 0 eV (rhombohedral, a metal, no gap).", "Measured on PuGa3 (Ni3Sn type, P63/mmc): density 9.48 g/cm³ (X-ray)."], "structure": {"cell": {"a": 6.196, "c": 28.022}, "sites": [["Pu", "6c", 0, 0, 0.1306], ["Pu", "6c", 0, 0, 0.2877], ["Ga", "18h", 0.144, 0.856, 0.4573], ["Ga", "18h", 0.1631, 0.8369, 0.0419]], "relaxed_in": "r²SCAN", "before_relaxation": {"source": "a calculated one from the Materials Project", "space_group": "R-3m", "cell": {"a": 6.184, "c": 28.089}, "sites": [["Pu", "6c", 0, 0, 0.1292], ["Pu", "6c", 0, 0, 0.288], ["Ga", "18h", 0.1452, 0.8548, 0.4581], ["Ga", "18h", 0.1647, 0.8353, 0.0418]]}}, "notes_on_the_results": {"notes": ["The formation energy is relative to distorted δ-Pu (not its usual form, antiferromagnetic in r²SCAN, unlike the real metal) and α-Ga.", "The crystal lies 8 meV per atom above another structure of this formula, one from the Materials Project in space group P6_3/mmc. That structure has a formation energy of −0.475 eV per atom and 19.5 Å³ per atom, and is listed with 8 atoms in its primitive cell. On its own mesh of k-points, that structure's gap is zero in r²SCAN. The Materials Project or the COD lists a sample in that space group.", "In its magnetic order, a distortion strains the crystal by up to 1.1% and shifts atoms by up to 0.06 Å, which is averaged out in the structure that is given."]}, "run_times": {"relaxation_and_ground_state": ["r²SCAN single point (16 atoms, 32 k-points, spin-polarised): 81 s on 4 vCPUs (AMD EPYC).", "r²SCAN single point, 21 runs (spin-polarised): from 38 s (16 atoms, 200 k-points, light settings) to 13 min (32 atoms, 98 k-points, light settings) on 16 vCPUs (AMD EPYC), summing to 84 min.", "r²SCAN single point, 5 runs (32 atoms, 100 k-points, spin-polarised, light settings): 7.3 to 15 min each on 32 vCPUs, summing to 52 min.", "r²SCAN relaxation, 4 runs (spin-polarised): from 3.1 min (16 atoms, 196 k-points, 7 steps) to 20 min (32 atoms, 72 k-points, 6 steps) on 16 vCPUs (AMD EPYC), summing to 38 min.", "r²SCAN single point with band energies (32 atoms, 160 k-points, bands at 141 k-points, spin-polarised): 27 min on 16 vCPUs (AMD EPYC).", "r²SCAN single point with density of states (32 atoms, 36 k-points, 288-point k-mesh for the density of states, spin-polarised): 6.5 min on 16 vCPUs (Intel Xeon).", "r²SCAN+SOC single point with density of states (32 atoms, 36 k-points, 288-point k-mesh for the density of states): 66 min on 16 vCPUs (AMD EPYC).", "Together these used 87 vCPU-hours."]}}